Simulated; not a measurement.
{"formula": "BaLaMg2Rh", "space_group": "P4/mmm", "property": "Bader charges", "method": {"name": "r²SCAN, with Bader's analysis of the density", "program": "our DFT code", "known_error": "In our tests on over 100 crystals, our DFT code's and VASP's mean charges of an element differed by 0.01 e in the median, and by about 0.3 e at most, in perchlorates, where our DFT code's match a calculation with all the electrons."}, "notes": ["A Bader charge is not an oxidation state: in a salt it's usually smaller, and in an alloy it also counts how the atoms share the space.", "Our own script averages the atoms' charges, and gives any maximum of the density on a bond between two like atoms of a non-metal or metalloid to those atoms.", "Electrons between the atoms, as in an electride, count as an atom's unless the density has a maximum there."], "values": {"mean_charges_e": {"Ba": 0.86, "La": 0.89, "Mg": 0.91, "Rh": -3.57}, "mean_basin_volumes_Å3": {"Ba": 35.0, "La": 30.1, "Mg": 16.6, "Rh": 54.2}}, "structure": {"cell": {"a": 5.383, "c": 5.258}, "sites": [["Ba", "1a", 0, 0, 0], ["La", "1c", 0.5, 0.5, 0], ["Mg", "2e", 0, 0.5, 0.5], ["Rh", "1d", 0.5, 0.5, 0.5]], "relaxed_in": "r²SCAN", "starting_structure": "a calculated one from the Alexandria database"}, "ground_state": {"method": "r²SCAN", "program": "our DFT code", "energy_above_hull_meV_per_atom": 41, "magnetic_order": "none"}, "run_times": {"this_property": ["Our DFT code, r²SCAN single point with Bader charges (5 atoms, 588 k-points): 20 s on 4 vCPUs (Intel Xeon)."]}}